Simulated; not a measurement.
{"formula": "Cu2WS4", "space_group": "P-42m", "property": "spin–orbit splittings at the band edges", "method": {"name": "r²SCAN with spin–orbit coupling", "program": "dft", "known_error": "In our tests on 11 semiconductors with no atom heavier than tellurium, r²SCAN's split-off energies were typically 5% under the measured ones (in Carrier and Wei, arXiv:cond-mat/0403409), while its gaps are usually too narrow, and its spin splittings have had only one test against measurement (Sakano et al., arXiv:1205.3005)."}, "notes": ["The bands, and so the gap, were made self-consistent with spin–orbit coupling, with no atom moved.", "Coordinates of k are in the reciprocal axes of the conventional cell.", "The remaining notes are on the crystal's structure and ground state.", "r²SCAN+rVV10 puts Cu's and Ag's filled d levels too high, so such a compound's gap is typically 0.6 to 1.1 eV too narrow, and can close."], "caution": "The crystal's structure or ground state is in some doubt; see the notes after the results.", "values": {"r²SCAN_gap_without_the_coupling_eV": 1.47, "r²SCAN_gap_with_the_coupling_eV": 1.44, "valence_top_at": "A", "conduction_bottom_at": "near k = (0.5, 0.04, 0)", "valence_spin_splitting_meV": 0, "valence_spin_splitting_coefficient_α_eV_Å": "under 0.05", "conduction_spin_splitting_meV": 28, "conduction_spin_splitting_coefficient_α_eV_Å": 0.34}, "measured": ["Measured on Cu2WS4 (I-42m): band gap 2.1 eV (powder, diffuse reflectance).", "Measured on Cu2WS4 (I-42m): optical gap 2.1 eV (roughly, at an unstated temperature, by diffuse reflectance, on a powder)."], "structure": {"cell": {"a": 5.384, "c": 5.188}, "sites": [["Cu", "2e", 0.5, 0, 0], ["W", "1a", 0, 0, 0], ["S", "4n", 0.2394, 0.2394, 0.2487]], "relaxed_in": "r²SCAN+rVV10", "starting_structure": "a calculated one from the Materials Project"}, "ground_state": {"method": "r²SCAN+rVV10", "program": "dft", "energy_above_hull_meV_per_atom": 46, "magnetic_order": "none"}, "notes_on_the_results": {"notes": ["Without the coupling, the valence edge at A has three levels within 52 meV. With it, the second pair of levels there lies 22 meV lower than the first, and the third 68 meV lower. The closest fit to one threefold level has a split-off energy of 29 meV, with the reverse of the coupling's sign in p orbitals. That doesn't count as a value, since unrelated levels can fit so small an energy by chance.", "Without the coupling, the conduction edge isn't a threefold level that lies clear of the other bands, so it gets no split-off energy.", "Spins at the valence edge: the band's two branches lie within 1 meV of each other. Near A they have no splitting that is linear in k, or one with a coefficient under 0.05 eV Å.", "Spins at the conduction edge: the band's two branches lie 28 meV apart. The edge lies 0.049 Å⁻¹ from X, where time reversal makes them meet, and 5.8 meV lower than the band there. Near X they part by 2αk, with a linear coefficient α of 0.34 eV Å along [0 0 1], 0.29 along [0 1 0], and next to nothing at right angles to both. The spins turn the opposite way to k as k goes round the point, in Dresselhaus's pattern. Their component along any one axis makes up at most 58% of their squared length, with each direction of k weighted by its splitting squared. By the same measure, Rashba's pattern makes up 0%.", "The remaining notes are on the crystal's structure and ground state.", "Another structure of this formula, a measured one (COD 7117863) in space group I-42m, lies 7 meV per atom below the crystal."]}, "run_times": {"this_property": ["r²SCAN single point, 2 runs (7 atoms): 8 s (54 k-points) and 13 s (250 k-points) on 4 vCPUs (AMD EPYC).", "r²SCAN single point with band energies, 2 runs (7 atoms, 54 k-points): 7 s (bands at 28 k-points) and 11 s (bands at 59 k-points) on 4 vCPUs (AMD EPYC).", "r²SCAN+SOC single point with band energies (7 atoms, 54 k-points, with a search for the band edges over many further k-points): 15 s on 16 vCPUs (AMD EPYC).", "Together these used 6.6 vCPU-minutes."]}}